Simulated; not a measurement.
{"formula": "CaCrF4", "space_group": "I4/mcm", "property": "phonon spectrum", "method": {"name": "harmonic phonons by finite displacements in r²SCAN+U", "program": "The DFT code for the forces and phonopy 4.13 for the interpolation, with our own scripts for the force constants and sums", "known_error": "In our tests of r²SCAN on magnetic insulators, mostly with a U, the highest optical frequency at Γ, without any longitudinal shift, was typically 1% from the measured one and at worst 35% (17 crystals), and the entropy, which lacks the spins' part, up to 22% too low (4)."}, "notes": ["The force constants are from frozen waves at 4 distinct wavevectors, on a superlattice that is at least 10 Å across.", "The LO–TO splitting is from Born charges and ε∞ found by perturbation theory with PBEsol+U, on the crystal as relaxed in PBEsol+U, with a U of 2.8 eV on Cr, so the longitudinal modes and the highest frequency are less sure than the rest.", "The optical frequencies at Γ are without the shift of the longitudinal modes.", "The sums over the modes are given whether or not the crystal survives to each temperature, and leave out anharmonicity, thermal expansion and the spins' part.", "An instability between the calculated wavevectors could be missed, as could a weak one to a uniform strain.", "The Debye temperature is that of a Debye spectrum with the same mean frequency, and can lie far from the usual one, which rests on the sound waves.", "The dispersion's lines are in the reciprocal axes of the conventional cell, and run from Γ up to the wave that doubles the primitive cell. A point with * is interpolated, which is least sure for the lowest branches, and can make a real mode imaginary. At ζ = 0 the longitudinal modes have their shift for that direction.", "Wavevectors q are in the reciprocal axes of the conventional cell.", "The remaining notes are on the crystal's structure and ground state.", "In our tests on five chlorides and bromides, the gap in r²SCAN with a U was up to 1.5 eV too narrow. We have tested no fluoride, whose gap may be several eV too narrow.", "r²SCAN+U can choose the wrong magnetic order, or give one to a crystal that really has none."], "caution": "The crystal's structure or ground state is in some doubt; see the notes after the results.", "structure": {"cell": {"a": 5.421, "c": 10.592}, "sites": [["Ca", "4a", 0, 0, 0.25], ["Cr", "4d", 0, 0.5, 0], ["F", "16l", 0.185, 0.685, 0.13]], "relaxed_in": "r²SCAN+U (U = 1 eV on Cr)", "starting_structure": "a calculated one from the Alexandria database"}, "values": {"has_imaginary_modes": false, "highest_frequency_cm-1": 573, "optical_frequencies_at_gamma_cm-1": [106, 116, 116, 128, 128, 171, 181, 188, 196, 196, 206, 217, 229, 229, 237, 249, 249, 264, 264, 279, 282, 304, 308, 308, 346, 420, 420, 459, 464, 465, 465, 480, 486], "highest_longitudinal_frequency_at_gamma_cm-1": 571, "frequencies_at_zone_boundary_cm-1": {"q = (0, 0, 1)": [64, 64, 106, 106, 119, 119, 145, 160, 160, 173, 175, 187, 191, 200, 203, 213, 213, 252, 253, 282, 285, 285, 285, 285, 301, 301, 312, 342, 382, 382, 461, 487, 494, 494, 496, 573], "q = (1/2, 1/2, 0)": [95, 97, 109, 116, 126, 132, 133, 139, 140, 145, 169, 211, 215, 217, 227, 250, 250, 254, 254, 261, 274, 278, 286, 293, 298, 305, 315, 317, 377, 442, 462, 463, 467, 480, 496, 517], "q = (1/2, 0, 1/2)": [96, 96, 110, 110, 120, 120, 127, 127, 178, 178, 190, 190, 212, 212, 222, 222, 237, 237, 254, 254, 272, 272, 280, 280, 293, 293, 346, 346, 407, 407, 455, 455, 480, 480, 521, 521]}, "dispersion_cm-1": {"(ζ, 0, 0)": {"ζ = 0": [0, 0, 0, 106, 116, 116, 128, 142, 171, 181, 188, 196, 206, 209, 217, 229, 237, 240, 249, 249, 264, 264, 279, 282, 304, 308, 346, 378, 420, 420, 459, 464, 465, 480, 486, 531], "ζ = 1/2*": [84, 89, 105, 114, 118, 132, 136, 143, 168, 173, 185, 193, 198, 215, 224, 227, 238, 245, 245, 257, 266, 267, 276, 288, 291, 310, 329, 362, 395, 404, 443, 471, 478, 506, 507, 513], "ζ = 1": [64, 64, 106, 106, 119, 119, 145, 160, 160, 173, 175, 187, 191, 200, 203, 213, 213, 252, 253, 282, 285, 285, 285, 285, 301, 301, 312, 342, 382, 382, 461, 487, 494, 494, 496, 573]}, "(ζ, ζ, 0)": {"ζ = 0": [0, 0, 0, 106, 116, 116, 128, 142, 171, 181, 188, 196, 206, 209, 217, 229, 237, 240, 249, 249, 264, 264, 279, 282, 304, 308, 346, 378, 420, 420, 459, 464, 465, 480, 486, 531], "ζ = 1/4*": [68, 68, 104, 107, 114, 126, 139, 140, 169, 173, 186, 189, 190, 223, 224, 230, 242, 245, 254, 255, 260, 262, 275, 287, 305, 309, 335, 360, 394, 432, 461, 464, 475, 480, 481, 526], "ζ = 1/2": [95, 97, 109, 116, 126, 132, 133, 139, 140, 145, 169, 211, 215, 217, 227, 250, 250, 254, 254, 261, 274, 278, 286, 293, 298, 305, 315, 317, 377, 442, 462, 463, 467, 480, 496, 517]}, "(0, 0, ζ)": {"ζ = 0": [0, 0, 0, 106, 116, 116, 128, 128, 181, 186, 188, 196, 196, 206, 217, 229, 229, 237, 249, 249, 264, 264, 279, 304, 308, 308, 334, 346, 420, 420, 459, 465, 465, 480, 486, 571], "ζ = 1/2*": [49, 49, 104, 104, 105, 125, 125, 128, 178, 180, 180, 189, 190, 205, 211, 218, 218, 237, 265, 265, 272, 282, 282, 302, 302, 308, 311, 344, 399, 399, 459, 483, 483, 488, 489, 572], "ζ = 1": [64, 64, 106, 106, 119, 119, 145, 160, 160, 173, 175, 187, 191, 200, 203, 213, 213, 252, 253, 282, 285, 285, 285, 285, 301, 301, 312, 342, 382, 382, 461, 487, 494, 494, 496, 573]}}, "density_of_states": {"bin_width_cm-1": 40, "percent_of_modes": [0, 2, 11, 11, 10, 13, 14, 12, 4, 2, 3, 8, 7, 2, 0]}, "mean_frequency_cm-1": 266, "mean_frequency_by_element_cm-1": {"Ca": 229, "Cr": 238, "F": 282}, "debye_temperature_of_the_mean_frequency_K": 510, "widest_gap_cm-1": 0, "zero_point_energy_meV_per_atom": 49.5, "vibrational_free_energy_meV_per_atom": {"50 K": 49, "100 K": 48, "200 K": 36, "298 K": 16, "600 K": -86, "1000 K": -279}, "vibrational_entropy_J_per_K_mol_atoms": {"50 K": 1.3, "100 K": 5.8, "200 K": 15.8, "298 K": 23.8, "600 K": 39.8, "1000 K": 52.2}, "isochoric_heat_capacity_J_per_K_mol_atoms": {"50 K": 3.4, "100 K": 10.3, "200 K": 18.3, "298 K": 21.4, "600 K": 23.9, "1000 K": 24.6}, "isochoric_specific_heat_at_298_K_J_per_g_K": 0.763, "mean_on_site_force_constant_N_per_m": {"Ca": 139, "Cr": 248, "F": 107}, "rms_displacement_along_one_axis_at_298_K_Å": {"Ca": 0.082, "Cr": 0.088, "F": 0.107}, "rms_displacement_along_one_axis_at_0_K_Å": {"Ca": 0.047, "Cr": 0.045, "F": 0.064}, "rms_displacement_by_axis_at_298_K_Å": {"Ca": {"c": 0.084, "perpendicular to c": 0.082}, "Cr": {"c": 0.076, "perpendicular to c": 0.093}, "F": {"c": 0.109, "perpendicular to c": 0.106}}}, "ground_state": {"method": "r²SCAN+U", "program": "dft", "energy_above_hull_meV_per_atom": 0, "magnetic_order": "ferromagnetic", "kind_of_order_is_decided_in_this_method": false}, "notes_on_the_results": {"notes": ["The zone's boundary is listed only where a wave doubles the cell. The softest mode there has 78% of its kinetic energy on F and 22% on Ca. F moves furthest.", "The spectrum has no gap wider than 6 cm⁻¹.", "The forces are those of its calculated ferromagnetic order at 0 K.", "The remaining notes are on the crystal's structure and ground state.", "The lowest calculated mixture of competing phases rests on the fitted energy of Cr, with which that metal's compounds are usually off by 0.1 eV for each of its atoms, and seldom by over 0.3. Alloys and other metal-rich compounds of Cr are left out in r²SCAN+U, and one of them might lower the mixture.", "The magnetic order is undecided, since the lowest states are too close to rank with confidence.", "The gap depends on the order: in r²SCAN+U and on the same k-points, another state, with opposed spins and no net moment, has a gap that is 0.17 eV wider."]}, "run_times": {"this_property": ["r²SCAN+U single point (12 atoms, 128 k-points, spin-polarised): 12 s on 4 vCPUs (AMD EPYC).", "r²SCAN+U single point, 27 runs (spin-polarised): from 13 s (12 atoms, 128 k-points) to 37 s (24 atoms, 64 k-points) on 16 vCPUs (AMD EPYC), summing to 12 min.", "PBEsol+U single point, 5 runs (12 atoms, spin-polarised): from 6 s (32 k-points, light settings) to 15 s (245 k-points) on 4 vCPUs (AMD EPYC), summing to 47 s.", "PBEsol+U search for the lowest filling of the orbitals, 2 runs (12 atoms, 16 k-points, spin-polarised, light settings): 5 to 15 s each on 4 vCPUs (AMD EPYC).", "PBEsol+U relaxation (12 atoms, 75 k-points, spin-polarised, 5 steps): 14 s on 4 vCPUs (AMD EPYC).", "PBEsol+U single point with band energies, 3 runs (12 atoms, 245 k-points, spin-polarised): from 15 s (bands at 23 k-points) to 29 s (bands at 63 k-points) on 4 vCPUs (AMD EPYC), summing to 61 s.", "PBEsol+U DFPT permittivity and Born charges with their ground state (12 atoms, 75 k-points, further k-points of its own for the field's response, spin-polarised): 15 s on 16 vCPUs (AMD EPYC).", "phonopy, phonon spectrum and thermal properties from given force constants (12 atoms): 4 s on 4 vCPUs (AMD EPYC).", "phonopy, phonon density of states from given force constants (12 atoms): 5 s on 4 vCPUs (Intel Xeon).", "phonopy, phonon dispersion from given force constants (12 atoms): 2 s on 4 vCPUs (Intel Xeon).", "Together these used 3.4 vCPU-hours."]}}